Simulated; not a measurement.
{"formula": "Sc6Si2Bi", "space_group": "Immm", "property": "Bader charges", "method": {"name": "r²SCAN, with Bader's analysis of the density", "program": "our DFT code", "known_error": "In our tests on over 100 crystals, our DFT code's and VASP's mean charges of an element differed by 0.01 e in the median, and by about 0.3 e at most, in perchlorates, where our DFT code's match a calculation with all the electrons."}, "notes": ["Sites are numbered by element in the order of the structure's list, and are given only where an element's atoms differ by 0.05 e or more.", "A Bader charge is not an oxidation state: in a salt it's usually smaller, and in an alloy it also counts how the atoms share the space.", "Our own script averages the atoms' charges, and gives any maximum of the density on a bond between two like atoms of a non-metal or metalloid to those atoms.", "Electrons between the atoms, as in an electride, count as an atom's unless the density has a maximum there.", "The values leave out spin–orbit coupling.", "The remaining notes are on the crystal's structure and ground state.", "r²SCAN can give a metal moments that are too large, or that the real one lacks, and can choose the wrong order."], "structure": {"cell": {"a": 8.705, "b": 8.93, "c": 10.01}, "sites": [["Sc", "8l", 0, 0.2903, 0.2431], ["Sc", "8m", 0.2016, 0, 0.1784], ["Sc", "8n", 0.2853, 0.3053, 0], ["Si", "4g", 0, 0.1355, 0], ["Si", "4i", 0, 0, 0.3803], ["Bi", "2b", 0, 0.5, 0.5], ["Bi", "2d", 0.5, 0, 0.5]], "relaxed_in": "r²SCAN", "starting_structure": "a calculated one from the Alexandria database"}, "values": {"mean_charges_e": {"Sc": 1.06, "Si": -2.14, "Bi": -2.11}, "charges_of_unlike_sites_e": {"Sc1": 0.84, "Sc2": 1.15, "Sc3": 1.2, "Si1": -2.11, "Si2": -2.17, "Bi1": -2.35, "Bi2": -1.86}, "mean_basin_volumes_Å3": {"Sc": 16.0, "Si": 28.6, "Bi": 41.2}}, "ground_state": {"method": "r²SCAN", "program": "our DFT code", "energy_above_hull_meV_per_atom": 85, "magnetic_order": "antiferromagnetic"}, "run_times": {"this_property": ["Our DFT code, r²SCAN single point with Bader charges (36 atoms, 128 k-points, spin-polarised): 6.0 min on 16 vCPUs (Intel Xeon)."]}}